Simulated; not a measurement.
{"film": "amorphous In–Sn oxide (In:Sn = 9:1)", "defect": "one added H", "series": "Added H atoms in amorphous In–Sn oxide (In:Sn = 9:1), from site to site", "method": "Plane-wave PAW DFT in our DFT code, at the one k-point (¼, ¼, ¼) and at the film's own fixed lattice. r²SCAN found the structures, with the middle of a smooth cutoff at 330 eV in the searches and then at 540 eV. HSE06, DD-PBE0 and HISS are single points at those structures, at 510 eV. DD-PBE0 has 1/ε∞ = 0.242 of exact exchange, by the film's calculated ε∞, and HISS is a double range-separated hybrid. An even number of electrons was relaxed without spin, and then tested for a lower magnetic state in r²SCAN, but in the hybrids only at saddles with a narrow gap. \"HSE06, relaxed\" is no single point, but has each structure converged again in HSE06. At each charge DFT relaxed starting structures about the site, and for a full shell that stayed there a learned potential proposed more. The lowest form at the site was taken, which needn't be the lowest in the cell. Where hops were searched, it then settled, step by step, into any lower minimum that it reaches with its electrons kept, either over less than 0.2 eV or, if that minimum is no hop away, by a way no higher than its lowest hop. Values are for the settled form unless they say otherwise. H was searched throughout one sphere, of radius 3.5 Å about an O, so its forms lie at different places. At +1 it's a hydroxyl. At −1 it was searched as H⁻ on metal, and separately as a hydroxyl beside two electrons that metals trap within 4.2 Å of the H, and a level takes the lower of those in each method unless it says otherwise. That second search mostly began by drawing two metals together as the O between them made way, or by making room for a lone pair on any Sn, Sb or Ge. It had no learned potential, hops or settling, so how fast its form arises is unknown, and charge 0 wasn't started from it. A formation energy has the Fermi level at the conduction edge, counts O from ½O₂ and H from ½H₂ at rest, and has Kumagai and Oba's correction for a charge's images. A level (q/q′) is the Fermi level at which those charges tie. Levels are counted from the same method's conduction edge in the perfect cell, with its atoms at rest, so a negative one is in the gap and a positive one in the band. That edge is at Γ, from a 2×2×2 mesh. Electrons that spread over more than a quarter of the atoms are the band's, and give no value. Atoms' shares and charges, lengths and harmonic wavenumbers are r²SCAN's. A free energy adds the ideal gas and three modes for each atom that comes or goes, and no other change in the film's vibrations or edges. To see whether the glass itself had relaxed, each full shell's form was undone, with any missing O put back in the best of up to 25 holes. A form one hop away wasn't, and may include such a gain. It's the end of one of the lowest few hops, and others may end lower. A metal counts as bonded to O and to H within 2.65 and 2.45 Å for In and 2.6 and 2.35 Å for Sn. A bond to O is broken or made if it passes that by 0.15 Å on both sides. Coordinates are in Å from the O, the vacant site, the H or the middle of two H.", "film's_making": "The film is modelled by 6 cubic and periodic cells of 153 atoms, with no surface and no hydrogen of their own. They're fully oxidised (In at +3, Sn at +4), so no cation dopes them, and they have no carriers. A learned potential cooled each from a melt, at 30 K/ps from 1,900 to 700 K, at no pressure. Its cations began mixed at random, and cells so small can't show whether they would separate. 6 more of this film's cells were dropped for beginning to crystallise. r²SCAN relaxed the cells to zero pressure, though a cube keeps a shear stress, mostly of 1 to 2 GPa, and aged them: it put a vacancy (neutral, and +2) or a proton at each O, or a hydride beside each metal atom, relaxed, undid that and relaxed again, and kept forms that were over 0.04 eV lower with no O–O or metal–metal bond. A wider search can still find lower ones. A sputtered or ALD film isn't made so, and its structure may differ.", "known_errors": "A random sample of defects was repeated, across some tens of amorphous oxides of In or Sn with various other cations. At the same structures, 34 r²SCAN levels differed in VASP by 0.03 eV, and 70 formation energies by 0.05 (root mean squares; 2 and 4% of the gap). From each method's conduction edge, 136 levels lay on average 0.53 eV higher in r²SCAN than in the RPA with G₀W₀'s edge, and 0.38 higher in HSE06 (20 and 14% of G₀W₀'s gap). DD-PBE0's and HISS's differed from the RPA's by 2 and 4% of it (root mean squares), though their gaps are 19 and 23% wider. None of those was a one-electron level, or that of a hydroxyl's own search. At 16 sites in ten oxides with other cations than In, Ga and Zn, about 50% more starts were added to r²SCAN's search for a hydroxyl at −1. Fourteen kept their energy within 0.05 eV. One came out 0.09 eV higher, and one 0.74 lower, which lowers its level by about a third of r²SCAN's gap. The following tests are of the same methods in amorphous In–Ga–Zn oxides. At 34 sites r²SCAN's search was repeated with twice the effort and another seed. Of their 60 forms, 49 kept their energy within 0.05 eV. Seven came out lower, by up to 0.4 eV (about 30% of r²SCAN's gap), and four higher, by up to 0.75. Forms in five compositions were relaxed again in cells eight times as large, in r²SCAN at the lower cutoff and with no new search. Some bare vacancies then gave their electrons to the band, and fell by 0.4 to 1.5 eV (30% of r²SCAN's gap or more), so the small cell can hold forms that a film wouldn't. They were all three neutral ones whose filled level lay within 0.3 eV of the conduction edge, three of 13 from there to 0.7, and seven of nine at +1 within 0.6, but none of 13 deeper forms. With electrons kept at the defect, 39 levels moved by 0.05 eV (root mean square; 4% of that gap), and 81 formation energies by 0.06, but 20 others, in which more than five atoms move over 0.5 Å, by 0.18 (15%). Those tests were made before the hydroxyl was searched at −1. With about twice the starts its energy stayed within 0.05 eV at 17 of 24 sites, fell at six, by up to 0.3 eV (about 25% of r²SCAN's gap), and rose at one, by 0.4. A site then also starts from the whole cell's other minima, which lowered about one in eight, by a median of 0.3 eV and up to 1.2. Others may be missed by as much. In cells eight times as large, 20 forms with two electrons trapped beside one H were relaxed again too. Five of the nine whose filled level lay over r²SCAN's conduction edge or within 0.3 eV of it gave them to the band, but none of 11 deeper ones. With their electrons kept, their levels moved by 0.05 eV (root mean square; 3% of r²SCAN's gap). With the hydroxyl, 13 r²SCAN levels differed in VASP by 0.02 eV (2% of the gap), and 11 lay on average 0.57 eV over the RPA's, HSE06's 0.36 over, DD-PBE0's 0.04 under and HISS's 0.06 over (19, 12, 1 and 2% of G₀W₀'s gap). The correction for images puts its whole charge at the H, which by a model of two point charges lowers its level by about 0.02 eV.", "lab_check": "Nothing that this method gives for defects in this film has been checked against measurements. Against six measured amorphous oxides with Sn or Mg, HSE06's gaps were on average 31% too narrow, and HISS's and DD-PBE0's 12 and 15% off (root mean squares). What follows is of the same method in oxides of In, Ga and Zn alone. We found no measured thermodynamic level or formation energy of this defect in an amorphous film, so those and their trends with composition are unchecked. r²SCAN and HSE06 make H a shallow donor in crystalline ZnO, In₂O₃ and β-Ga₂O₃, as H or muonium is observed to be, while DD-PBE0 and HISS put its (+1/−1) level 0.3 eV under β-Ga₂O₃'s conduction edge. In dense amorphous InGaZnO₄ each method makes the lowest H⁺ stabler than the lowest H⁻ up to the conduction edge, in all eight cells, and in HSE06 no neutral atom was stable at any of 58 sites, as measured carriers and muons imply. A hydroxyl beside two trapped electrons, which was searched after that check, is stabler than the cell's lowest H⁺ at the edge in one of them in DD-PBE0 and HISS, and in none in r²SCAN or HSE06. With no bar set, H⁻'s filled level there (at the 50 or so sites where it stood out from the valence band) was on average 27% shallower in HSE06 than a measured state that grows with H but may be OH's, and 3 to 6% deeper in HISS and DD-PBE0. Five of hydrogen's harmonic wavenumbers in crystalline ZnO and In₂O₃ were 5.3% from measured ones in r²SCAN (root mean square, with the stretches' anharmonicity taken out), which just misses our bar of 5%. HSE06's gap of amorphous InGaZnO₄ is 21% under measured ones, and DD-PBE0's and HISS's are 8 to 9% over.", "cell": {"atoms": "In54 Sn6 O93", "side_Å": 12.66, "film's_density_g/cm³": 6.94}, "site": "cell 1, site 65, an O that was chosen at random, apart from its cell's others", "cell's_gap_eV": {"r²SCAN": 0.95, "HSE06": 1.93, "DD-PBE0": 2.54, "HISS": 2.89, "HSE06, relaxed": 1.98}, "calculated_static_permittivity_in_the_correction": 17.5, "charges": [{"charge": "+1", "starting_structures": "59, of which 14 went to another place or bonding", "hydrogen_is": "a hydroxyl", "hydrogen": [{"nearest_O_Å": 1.032, "next_O_Å": 1.43, "between_those_O_Å": 2.46, "nearest_O's_metals": "Sn at 2.17 Å (6 O), In at 2.18 Å (6 O), In at 2.26 Å (4 O)", "Bader_charge_e": 0.63}], "from_the_chosen_site_Å": 2.97, "film's_change": {"furthest_move": "O by 0.39 Å"}, "atoms_within_3.5_Å_xyz": "H 0.00 0.00 0.00; O -0.62 0.18 -0.81; O 0.72 -0.31 1.20; In 0.50 -2.40 0.73; In 2.37 0.80 0.75; Sn -2.51 -0.70 -0.21; In -1.13 2.30 -0.85; O 0.67 -2.24 -1.39; In -0.42 -0.96 -2.74; O -2.29 -0.34 1.83; In -0.38 0.02 3.00; O -1.79 -2.53 0.21; O 3.03 -0.17 -0.90; O -1.04 2.73 1.23; O -3.04 1.21 -0.76", "H's_wavenumbers_cm⁻¹": [2408, 1306, 1108], "formation_energy_eV": {"r²SCAN": -1.34, "HSE06": -1.21, "DD-PBE0": -0.93, "HISS": -0.82, "HSE06, relaxed": -1.16}, "of_which_the_images'_correction_in_r²SCAN_eV": 0.08, "to_add_for_a_free_energy_eV": {"for its H, against 0.05 bar of H₂": {"100 °C": 0.42, "250 °C": 0.54}}}, {"charge": "0", "searched_without": "any start from the hydroxyl beside trapped electrons, which with one electron may be a form too, and the lowest", "starting_structures": "2, of which 2 gave electrons to the conduction band", "no_form": "r²SCAN found none here, and the hybrids weren't tried."}, {"charge": "−1", "searched_as": "H⁻ on metal", "starting_structures": "45, of which 4 went to another place or bonding and 19 gave electrons to the conduction band", "hydrogen_is": "H on metal", "hydrogen": [{"nearest_O_Å": 2.409, "its_metals": "In at 1.91 Å (5 O), In at 1.99 Å (5 O)", "Bader_charge_e": -0.46}], "from_the_chosen_site_Å": 2.57, "film's_change": {"furthest_move": "O by 0.49 Å"}, "atoms_within_3.5_Å_xyz": "H 0.00 0.00 0.00; In -0.85 1.65 -0.43; In 1.08 -1.67 0.08; O -0.33 -1.56 1.80; O 0.57 1.31 -2.01; O -1.57 1.23 1.49; O 2.46 -0.03 0.40; In -2.11 -1.36 0.63; In 0.14 0.44 2.58; O -0.81 -2.24 -1.11; O -2.71 0.17 -0.72; In 2.23 1.82 -0.79; O 0.72 3.15 0.05", "H's_wavenumbers_cm⁻¹": [1462, 867, 570], "highest_filled_Kohn–Sham_level_with_over_8%_on_H,_where_near_or_over_the_valence_edge_eV": {"r²SCAN": -0.5, "HSE06": -1.2, "DD-PBE0": -1.81, "HISS": -1.95, "HSE06, relaxed": -1.24}, "formation_energy_eV": {"r²SCAN": 2.15, "HSE06": 2.06, "DD-PBE0": 1.79, "HISS": 1.71, "HSE06, relaxed": 2.02}, "of_which_the_images'_correction_in_r²SCAN_eV": 0.07, "a_lower_form_one_hop_away": {"hop": "H moves among the metals", "barrier_in_r²SCAN_eV": 0.46, "formation_energy_eV": {"r²SCAN": 1.96, "HSE06": 1.79, "DD-PBE0": 1.52, "HISS": 1.33, "HSE06, relaxed": 1.75}}, "to_add_for_a_free_energy_eV": {"for its H, against 0.05 bar of H₂": {"100 °C": 0.29, "250 °C": 0.41}}}, {"charge": "−1", "searched_as": "a hydroxyl beside two trapped electrons", "starting_structures": "106, of which 76 gave electrons to the conduction band, 6 trapped their charge elsewhere in the film and 4 went to another place or bonding", "hydrogen_is": "a hydroxyl", "hydrogen": [{"nearest_O_Å": 0.976, "next_O_Å": 1.99, "between_those_O_Å": 2.83, "nearest_O's_metals": "In at 2.15 Å (6 O), In at 2.16 Å (5 O)", "Bader_charge_e": 0.6}], "trapped_electrons": {"of_the_highest_filled_level": "In with 5 O has 16% (and gains 0.56 e), In with 4 O has 11% (and gains 0.36 e)", "closest_of_those_metals": "In–In at 2.68 Å, against 3.53 in the perfect film"}, "from_the_chosen_site_Å": 2.69, "film's_change": {"furthest_move": "O by 1.31 Å", "move_over_0.5_Å": "1 O and 1 In", "bonds_broken": "3 In–O", "bonds_made": "1 In–O"}, "atoms_within_3.5_Å_xyz": "H 0.00 0.00 0.00; O 0.62 0.43 -0.62; O -0.64 0.04 1.88; In 2.17 1.25 0.64; O -0.73 -2.57 0.15; In 0.48 -0.09 -2.70; In -1.03 2.07 1.68; In 1.16 -2.33 1.39; O 2.25 -0.50 1.88; O -1.51 -1.01 -2.44; O -2.99 -0.33 0.62; O 0.84 2.77 1.22; In -1.99 -1.72 1.87; O 0.93 -2.14 -2.55", "H's_wavenumbers_cm⁻¹": [3534, 939, 704], "trapped_electrons'_Kohn–Sham_level_eV": {"r²SCAN": 0.36, "HSE06": 0.03, "DD-PBE0": -0.53, "HISS": -0.29, "HSE06, relaxed": -0.38}, "formation_energy_eV": {"r²SCAN": 1.43, "HSE06": 1.12, "DD-PBE0": 0.87, "HISS": 0.75, "HSE06, relaxed": 0.99}, "of_which_the_images'_correction_in_r²SCAN_eV": 0.05, "to_add_for_a_free_energy_eV": {"for its H, against 0.05 bar of H₂": {"100 °C": 0.44}}, "relaxed_at_+1,_in_r²SCAN_at_the_lower_cutoff": {"over_the_form_given_at_+1_eV": 0.27, "film's_furthest_atom_from_its_first_place_Å": 0.53}}], "level_(+1/−1)_from_the_conduction_edge_eV": {"r²SCAN": 1.38, "HSE06": 1.16, "DD-PBE0": 0.9, "HISS": 0.79, "HSE06, relaxed": 1.07}, "that_level_with_each_form_at_−1_eV": {"searched as H⁻ on metal": {"r²SCAN": 1.75, "HSE06": 1.63, "DD-PBE0": 1.36, "HISS": 1.26, "HSE06, relaxed": 1.59}, "searched as a hydroxyl beside two trapped electrons": {"r²SCAN": 1.38, "HSE06": 1.16, "DD-PBE0": 0.9, "HISS": 0.79, "HSE06, relaxed": 1.07}}, "that_level_with_the_lower_forms_one_hop_away_eV": {"r²SCAN": 1.38, "HSE06": 1.16, "DD-PBE0": 0.9, "HISS": 0.79, "HSE06, relaxed": 1.07}, "stable_charge_at_the_conduction_edge,_before_any_hop": {"r²SCAN": "+1", "HSE06": "+1", "DD-PBE0": "+1", "HISS": "+1", "HSE06, relaxed": "+1"}, "those_methods_agree_on_it": true, "notes": ["In the second form at −1, in r²SCAN, HSE06 and HISS, the highest filled level lies over the conduction edge or within 0.3 eV of it, so in a larger cell the band may take its electrons."], "note_on_the_runs": "A run of rough relaxations has up to four, with the time of all and the steps of the longest.", "run_times": ["rough r²SCAN relaxations of a search, in our DFT code, 62 runs (153 to 154 atoms): 58 to 2,686 s each on 4 vCPUs (AMD EPYC, Intel Xeon).", "relaxations with a learned potential, and not DFT, 2 runs (154 atoms): 6 s each on one shared H100.", "r²SCAN relaxation and single point, in our DFT code, 4 runs (153 to 154 atoms): 137 to 611 s each on 8 vCPUs (AMD EPYC, Intel Xeon).", "single points in HSE06, DD-PBE0, HISS, with the search for lower states, in our DFT code, 4 runs (153 to 154 atoms): 36 to 49 s each on one H100.", "HSE06 relaxation and single point, in our DFT code, 4 runs (153 to 154 atoms): 20 to 24 s each on one H100.", "r²SCAN force constants by finite differences, in our DFT code, 3 runs (154 atoms): 339 to 1,371 s each on 8 vCPUs (AMD EPYC, Intel Xeon).", "the molecule H₂ in each method, in our DFT code (2 atoms): 97 s on 8 vCPUs (AMD EPYC).", "single points in r²SCAN, HSE06, DD-PBE0, HISS, with the search for lower states, in our DFT code (153 atoms): 130 s on one H100.", "single points in HSE06, with the search for lower states, in our DFT code (153 atoms): 33 s on one H100."]}